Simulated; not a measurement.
{"material": "Y3Ni7B2", "space_group": "P6_3/mmc (194)", "method": "Plane-wave PAW DFT in our DFT code, on a perfect, fully ordered crystal, which may really be disordered, or stable only at another pressure or temperature. The main method, r²SCAN, relaxed it at 0 K within its space group, and searched its primitive cell for a lower electronic or magnetic state. Its Fermi surface is in r²SCAN, PBEsol, LAK (the meta-GGA of Lebeda, Aschebrock and Kümmel), HSE06 and r²SCAN with spin–orbit coupling, all from that structure and any moments, with no further search. Spin–orbit coupling is left out unless it's named. The interpolated bands were cut into sheets at a row of energies, for a thermal mean at 295 K, and Chambers's formula was summed over the electrons' semiclassical orbits on them, without magnetic breakdown. Except in any section on phonons, the scattering isn't calculated. Every state is assumed to have either the same mean free path λ or the same relaxation time, whose size then cancels from the weak-field Hall coefficient. In r²SCAN, PBEsol, LAK, HSE06 and r²SCAN with spin–orbit coupling the sheets are the program's coarser ones, since the run with the usual ones failed. The Hall tensors for assumed scattering in r²SCAN, PBEsol, LAK, HSE06 and r²SCAN with spin–orbit coupling, at 295 K, and any bands' parts of them, come instead from further runs, in which our own code summed the weak-field limit of Chambers's formula over the sheets' triangles, with no orbits. Those sheets were cut at the usual accuracy, though in PBEsol and HSE06 without the program's optional refinement.", "definitions": "The Hall tensor R is that of E = (R B) × J, and is negative for electrons. Its mean is a third of its trace. The Hall density is 1/|eR|, from that mean, and counts the carriers only for a single round pocket. ρλ is the resistivity times an equal path, and its mean is that of the mean conductivity. The Hall mobility is the size of the mean R over the mean resistivity, so in an anisotropic metal it mixes directions. It's left out where the anisotropy is extreme, or puts it above the mobility for every choice of axes. The ballistic conductance is per area of the named plane. x lies along a, y in the plane of a and b, and z at right angles to both.", "tests": "Our tests, as shares of a Hall tensor's largest component (or of 0.5e-10 m³/C, if that is more), for assumed scattering: in the main method, finer meshes and sheets moved about 4,000 metals' tensors at 0 K by a median 0.3%, about one in 100 by over 10%, and the worst by 56%. Our own sum over the triangles stands in for the orbits where the usual sheets failed, where ρλ differs over tenfold between directions, or where the tensors at 0 and 295 K lie very far apart. In PBEsol, VASP with BoltzTraP2 repeated 131 cells of up to 8 atoms within a median 2.5% for equal paths and 5% for equal times, though a tenth were over about 20% off, and the worst 73%. The finer settings moved the mean transverse magnetoresistance at 100 T nm by a median 0.3% of itself and up to 20%, where it's over 0.001%. HSE06's k-mesh is twice as coarse as the others', and neither it nor the phonons' meshes were tested.", "lab_check": "Our Hall coefficients missed their lab check, which was fixed beforehand for equal paths. In 15 nonmagnetic compounds at room temperature, two of them silicides and none an aluminide, the main method's differed from the measured ones by a median 59%, with one sign wrong, and 5 of 14 elements' signs were wrong too. For equal times the compounds' differed by 57%, with no sign wrong. With the phonons' own scattering they differed by 39%, with no sign wrong, in the 14 that gave a value. Most of the measurements are of films or were read off figures, and three doubtful ones were left out. Other studies of three of our worst misses, which we looked for only afterwards, differ from those used by up to tenfold and lie nearer to ours, so these figures may overstate our errors up to twofold.", "doubts": ["Some of these results are doubtful; see the notes after them."], "with_the_phonons'_scattering": "Its phonons weren't calculated, so its stability is unchecked too.", "Hall_coefficient_at_295_K_for_assumed_scattering_1e-10_m3_C": {"r²SCAN": {"equal_mean_free_paths": {"field along a": -5.74, "field along c": -4.48, "mean": -5.32}, "equal_relaxation_times": {"field along a": -4.11, "field along c": -2.75, "mean": -3.65}}, "PBEsol": {"equal_mean_free_paths": {"field along a": -5.92, "field along c": -4.81, "mean": -5.55}, "equal_relaxation_times": {"field along a": -4.09, "field along c": -3.0, "mean": -3.73}}, "LAK": {"equal_mean_free_paths": {"field along a": -4.38, "field along c": -4.31, "mean": -4.36}, "equal_relaxation_times": {"field along a": -3.1, "field along c": -3.0, "mean": -3.07}}, "HSE06": {"equal_mean_free_paths": {"field along a": -4.11, "field along c": -7.85, "mean": -5.36}, "equal_relaxation_times": {"field along a": -3.59, "field along c": -5.14, "mean": -4.11}}, "r²SCAN with spin–orbit coupling": {"equal_mean_free_paths": {"field along a": -5.16, "field along c": -4.98, "mean": -5.1}, "equal_relaxation_times": {"field along a": -3.62, "field along c": -2.53, "mean": -3.26}}}, "its_mean_for_equal_paths": {"sign": "All 5 methods with a value have it negative, though they share that assumption.", "range_across_methods_1e-10_m3_C": 1.19, "as_percent_of_their_mean_size": 23.0}, "from_that_mean": {"r²SCAN": {"sign": "as of electrons", "Hall_density_1e22_per_cm3": 1.17, "Hall_density_per_atom": 0.154, "Hall_mobility_for_each_nm_of_path_cm2_V_s": 2.71}, "PBEsol": {"sign": "as of electrons", "Hall_density_1e22_per_cm3": 1.12, "Hall_density_per_atom": 0.147, "Hall_mobility_for_each_nm_of_path_cm2_V_s": 2.76}, "LAK": {"sign": "as of electrons", "Hall_density_1e22_per_cm3": 1.43, "Hall_density_per_atom": 0.188, "Hall_mobility_for_each_nm_of_path_cm2_V_s": 2.27}, "HSE06": {"sign": "as of electrons", "Hall_density_1e22_per_cm3": 1.16, "Hall_density_per_atom": 0.153, "Hall_mobility_for_each_nm_of_path_cm2_V_s": 2.62}, "r²SCAN with spin–orbit coupling": {"sign": "as of electrons", "Hall_density_1e22_per_cm3": 1.22, "Hall_density_per_atom": 0.16, "Hall_mobility_for_each_nm_of_path_cm2_V_s": 2.55}}, "by_band_in_r²SCAN_for_equal_paths": {"about": "The bands near the Fermi level, upwards in energy, but for those with next to no part. Two that a screw axis sticks together on a face of the zone count as one.", "bands": [{"percent_of_the_conductivity": 5.9, "part_of_the_mean_Hall_coefficient_1e-10_m3_C": 2.11}, {"percent_of_the_conductivity": 67.3, "part_of_the_mean_Hall_coefficient_1e-10_m3_C": -3.92}, {"percent_of_the_conductivity": 20.2, "part_of_the_mean_Hall_coefficient_1e-10_m3_C": -1.69}, {"percent_of_the_conductivity": 6.6, "part_of_the_mean_Hall_coefficient_1e-10_m3_C": -1.81}]}, "magnetoresistance": {"about": "The rise of the resistivity in a field, in % and to no finer than 0.001, for equal paths. It depends only on the field times the path. A mean is over fields and currents along x, y and z. These values have no lab check.", "transverse_mean": {"r²SCAN": {"100 T nm": 3.7, "1000 T nm": 61.0}, "PBEsol": {"100 T nm": 3.6, "1000 T nm": 61.0}, "LAK": {"100 T nm": 3.4, "1000 T nm": 57.0}, "HSE06": {"100 T nm": 2.9, "1000 T nm": 51.0}, "r²SCAN with spin–orbit coupling": {"100 T nm": 3.8, "1000 T nm": 69.0}}, "longitudinal_mean": {"r²SCAN": {"100 T nm": 1.8, "1000 T nm": 24.0}, "PBEsol": {"100 T nm": 1.8, "1000 T nm": 22.0}, "LAK": {"100 T nm": 1.6, "1000 T nm": 22.0}, "HSE06": {"100 T nm": 1.5, "1000 T nm": 20.0}, "r²SCAN with spin–orbit coupling": {"100 T nm": 1.6, "1000 T nm": 21.0}}, "in_r²SCAN_at_100_T_nm": {"field along x": {"current along x": 2.0, "current along y": 3.6, "current along z": 3.5}, "field along y": {"current along x": 3.5, "current along y": 2.0, "current along z": 3.5}, "field along z": {"current along x": 4.0, "current along y": 4.0, "current along z": 1.4}}}, "Fermi_surface": {"r²SCAN": {"rho_lambda_1e-16_ohm_m2": {"along a": 20.7, "along c": 17.8, "mean": 19.6}, "mean_speed_1e5_m_s": 2.81, "ballistic_conductance_1e15_S_m2": {"(0001)": 0.398, "(10-10)": 0.36, "(11-20)": 0.362, "(10-11)": 0.374}}, "PBEsol": {"rho_lambda_1e-16_ohm_m2": {"along a": 20.7, "along c": 19.0, "mean": 20.1}, "mean_speed_1e5_m_s": 2.65, "ballistic_conductance_1e15_S_m2": {"(0001)": 0.381, "(10-10)": 0.358, "(11-20)": 0.359, "(10-11)": 0.369}}, "LAK": {"rho_lambda_1e-16_ohm_m2": {"along a": 21.6, "along c": 15.6, "mean": 19.1}, "mean_speed_1e5_m_s": 2.9, "ballistic_conductance_1e15_S_m2": {"(0001)": 0.431, "(10-10)": 0.351, "(11-20)": 0.356, "(10-11)": 0.372}}, "HSE06": {"rho_lambda_1e-16_ohm_m2": {"along a": 23.5, "along c": 16.3, "mean": 20.5}, "mean_speed_1e5_m_s": 3.59, "ballistic_conductance_1e15_S_m2": {"(0001)": 0.416, "(10-10)": 0.329, "(11-20)": 0.326, "(10-11)": 0.347}}, "r²SCAN with spin–orbit coupling": {"rho_lambda_1e-16_ohm_m2": {"along a": 21.1, "along c": 18.2, "mean": 20.0}, "mean_speed_1e5_m_s": 2.78, "ballistic_conductance_1e15_S_m2": {"(0001)": 0.387, "(10-10)": 0.353, "(11-20)": 0.354, "(10-11)": 0.367}}}, "at_0_K": {"Hall_coefficient_1e-10_m3_C": {"r²SCAN": {"equal_mean_free_paths": {"field along a": -6.52, "field along c": -5.55, "mean": -6.2}, "equal_relaxation_times": {"field along a": -5.13, "field along c": -3.68, "mean": -4.65}}}, "largest_change_of_a_component_with_finer_meshes_and_sheets_in_r²SCAN": {"equal_mean_free_paths": {"1e-10_m3_C": 0.016, "percent_of_the_largest_component": 0.2}, "equal_relaxation_times": {"1e-10_m3_C": 0.011, "percent_of_the_largest_component": 0.2}}}, "copper_calculated_likewise": {"Hall_coefficient_at_295_K_1e-10_m3_C": {"with_the_phonons'_scattering": {"r²SCAN": -0.399, "PBEsol": -0.389, "RPBE": -0.477}, "equal_mean_free_paths": {"r²SCAN": -0.357, "PBEsol": -0.358, "LAK": -0.35, "HSE06": -0.375}, "equal_relaxation_times": {"r²SCAN": -0.452, "PBEsol": -0.453, "LAK": -0.444, "HSE06": -0.472}}, "transverse_magnetoresistance_at_100_T_nm_percent": {"r²SCAN": 0.027, "PBEsol": 0.027, "LAK": 0.027, "HSE06": 0.028}}, "structure_in_r²SCAN": {"conventional_cell": {"lengths_A": [5.0605, 5.0605, 14.191], "angles_deg": [90.0, 90.0, 120.0]}, "primitive_vectors_A": [[5.0605, 0.0, 0.0], [-2.5302, 4.3825, 0.0], [0.0, 0.0, 14.191]], "fractional_sites": [["Y", 0.3333, 0.6667, 0.25], ["Y", 0.6667, 0.3333, 0.75], ["Y", 0.3333, 0.6667, 0.0317], ["Y", 0.6667, 0.3333, 0.5317], ["Y", 0.6667, 0.3333, 0.9683], ["Y", 0.3333, 0.6667, 0.4683], ["Ni", 0.0, 0.0, 0.0], ["Ni", 0.0, 0.0, 0.5], ["Ni", 0.1652, 0.3304, 0.6498], ["Ni", 0.6696, 0.8348, 0.6498], ["Ni", 0.1652, 0.8348, 0.6498], ["Ni", 0.8348, 0.6696, 0.1498], ["Ni", 0.3304, 0.1652, 0.1498], ["Ni", 0.8348, 0.1652, 0.1498], ["Ni", 0.3304, 0.1652, 0.3502], ["Ni", 0.8348, 0.6696, 0.3502], ["Ni", 0.8348, 0.1652, 0.3502], ["Ni", 0.6696, 0.8348, 0.8502], ["Ni", 0.1652, 0.3304, 0.8502], ["Ni", 0.1652, 0.8348, 0.8502], ["B", 0.0, 0.0, 0.25], ["B", 0.0, 0.0, 0.75], ["B", 0.3333, 0.6667, 0.75], ["B", 0.6667, 0.3333, 0.25]]}, "notes_on_the_results": {"doubts": ["In HSE06 the program warned of a possible lower state, with a gap or unpaired spins, though true metals can get that warning too. None was searched for."]}, "run_times": ["r²SCAN relaxation of the crystal, with a search for lower electronic states, in our DFT code (24 atoms): 261 s on 32 vCPUs (AMD EPYC).", "r²SCAN Fermi sheets at 295 K, with their orbits in a magnetic field, in our DFT code, in which at least one calculation stopped for want of memory: 265 s on 16 vCPUs (AMD EPYC).", "r²SCAN Fermi sheets at 295 K, with their orbits in a magnetic field, in our DFT code (24 atoms): 165 s on 16 vCPUs (Intel Xeon).", "r²SCAN Fermi sheets at 0 K, with their orbits in a magnetic field, in our DFT code, 2 runs (24 atoms): 255 to 278 s each on 16 vCPUs (Intel Xeon).", "PBEsol Fermi sheets at 295 K, with their orbits in a magnetic field, in our DFT code, in which at least one calculation stopped for want of memory: 244 s on 16 vCPUs (Intel Xeon).", "PBEsol Fermi sheets at 295 K, with their orbits in a magnetic field, in our DFT code (24 atoms): 82 s on 16 vCPUs (AMD EPYC).", "LAK Fermi sheets at 295 K, with their orbits in a magnetic field, in our DFT code, in which at least one calculation stopped for want of memory: 454 s on 16 vCPUs (Intel Xeon).", "LAK Fermi sheets at 295 K, with their orbits in a magnetic field, in our DFT code (24 atoms): 207 s on 16 vCPUs (Intel Xeon).", "HSE06 Fermi sheets at 295 K, with their orbits in a magnetic field, in our DFT code, in which at least one calculation stopped for want of memory: 440 s on 16 vCPUs (AMD EPYC).", "HSE06 Fermi sheets at 295 K, with their orbits in a magnetic field, in our DFT code (24 atoms): 138 s on 16 vCPUs (Intel Xeon).", "r²SCAN with spin–orbit coupling Fermi sheets at 295 K, with their orbits in a magnetic field, in our DFT code, in which at least one calculation stopped for want of memory: 1,418 s on 16 vCPUs (Intel Xeon).", "r²SCAN with spin–orbit coupling Fermi sheets at 295 K, with their orbits in a magnetic field, in our DFT code (24 atoms): 260 s on 16 vCPUs (Intel Xeon).", "r²SCAN Fermi sheets at 295 K, for the sum over their triangles, in our DFT code, 2 runs (24 atoms): 79 to 761 s each on 16 vCPUs (AMD EPYC).", "PBEsol Fermi sheets at 295 K, for the sum over their triangles, in our DFT code (24 atoms): 166 s on 16 vCPUs (Intel Xeon).", "LAK Fermi sheets at 295 K, for the sum over their triangles, in our DFT code, 2 runs (24 atoms): 157 to 688 s each on 16 vCPUs (Intel Xeon).", "HSE06 Fermi sheets at 295 K, for the sum over their triangles, in our DFT code (24 atoms): 179 s on 16 vCPUs (AMD EPYC).", "r²SCAN with spin–orbit coupling Fermi sheets at 295 K, for the sum over their triangles, in our DFT code, in which at least one calculation stopped for want of memory, 2 runs: 250 to 1,223 s each on 16 vCPUs (AMD EPYC, Intel Xeon).", "r²SCAN with spin–orbit coupling Fermi sheets at 295 K, for the sum over their triangles, in our DFT code, 2 runs (24 atoms): 171 to 1,747 s each on 32 vCPUs (AMD EPYC)."]}